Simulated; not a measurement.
{"formula": "Y5Ru4Ga", "space_group": "P4/mmm", "property": "optical response and colour of a metal", "method": {"name": "r²SCAN", "program": "dft", "known_error": "In our tests on 21 metals, its reflectance near 633 nm missed the measured one by 4 percentage points in the median, but by 19 to 28 in copper, TiN and AuAl₂, and in an earlier test by 38 in VN."}, "notes": ["The spectrum is that of independent particles, without local fields or spin–orbit coupling. The free electrons' damping isn't calculated, but taken as 0.1 eV. The transitions between bands are smeared by 0.1 eV, and their lifetimes, which would smooth peaks and dips, are left out.", "A reflectance is a flat surface's at normal incidence, and the colour is that of its mirror reflection in daylight. They and ε are means over polarisations. The film is free-standing and has that mean ε, and the sunlight is AM1.5G. The sphere is far smaller than the wavelength, and a value for a range is a mean over photon energy. The dip is the lowest clear local minimum from 390 to 750 nm, and its place is only rough.", "The lowest plasmon is taken as the first energy at which ε₁ rises through zero with an ε₂ under 2, or under 5 if that zero is sharp. The strongest peak of energy loss can lie far higher. Over 8 eV ε₁ often grazes zero, so the plasmon can be many eV wide, and another zero could have counted. Its energy hasn't been tested against measurement."], "structure": {"cell": {"a": 3.428, "c": 17.21}, "sites": [["Y", "1a", 0, 0, 0], ["Y", "2g", 0, 0, 0.1953], ["Y", "2g", 0, 0, 0.3891], ["Ru", "2h", 0.5, 0.5, 0.0989], ["Ru", "2h", 0.5, 0.5, 0.2968], ["Ga", "1d", 0.5, 0.5, 0.5]], "relaxed_in": "r²SCAN", "starting_structure": "a calculated one from the Alexandria database"}, "values": {"unscreened_plasma_energy_of_free_electrons_eV": 5.69, "least_unscreened_plasma_energy_over_polarisations_eV": 4.66, "polarisation_of_plasmon_and_onset": "across c", "lowest_plasmon_eV": 11.82, "interband_onset_eV": null, "reflectance_percent": {"450 nm": 40, "550 nm": 43, "633 nm": 49, "650 nm": 51}, "permittivity_at_633_nm": {"ε1": -1.6, "ε2": 12}, "dip_in_reflectance": {"wavelength_nm": 450, "reflectance_percent": 40}, "interband_ε2": {"0.5 eV": 37, "0.75 eV": 11, "1 eV": 14, "1.25 eV": 15, "1.5 eV": 14, "2 eV": 12, "3 eV": 13, "5 eV": 8.9}, "plasmonic_quality_−ε1/ε2_at_633_nm": 0.13, "colour_CIELAB": {"L*": 72, "a*": 3, "b*": 3, "C*": 5}, "sunlight_absorbed_by_an_opaque_piece_percent": 43, "daylight_through_a_10_nm_film_percent": 36, "width_of_hyperbolic_range_eV": 0.0, "absorption_of_a_small_sphere_in_water_um2_per_um3": {"400 to 700 nm": 17, "700 to 1350 nm": 7.8}, "mean_interband_ε2_from_800_to_2500_nm": 16}, "ground_state": {"method": "r²SCAN", "program": "dft", "energy_above_hull_meV_per_atom": 38, "magnetic_order": "none"}, "notes_on_the_results": {"notes": ["The free electrons' plasma energy is 5.69 eV (6.1 across c and 4.7 along c). The plasmon is given for light polarised across c, where the crystal conducts best. That polarisation's ε₁ first rises through zero at 2.05 eV, but with an ε₂ of 12 that is too damped to count as a plasmon. The lowest zero that is sharp, or has little loss, is the plasmon at 11.82 eV.", "Up to 8 eV, the mean ε₂ of the transitions between bands has local peaks of 18 at 1.1 eV and 16 at 4.3 eV. For light polarised across c, the ε₂ of the transitions between bands is already over 1 at 0.3 eV, the lowest energy that is looked at, so no onset is given. A clear window, in which it stays under 1 just above the plasmon, is looked for only where the plasmon lies under 5 eV.", "The absorption of a small sphere of it in water has no strong, clear peak between 0.5 and 5 eV, but rises to 56 μm² per μm³ by 5 eV. The sphere's plasmon needs ε₁ near −3.5 and a small ε₂.", "From 4.07 eV to 4.22 eV, ε₁ is negative for one polarisation and positive for another. But to count as hyperbolic it has to be larger in size than ε₂ in both, and no such range is 0.05 eV wide. Within that stretch it comes nearest at 4.12 eV, where ε is 0.65 + 15i across c and −0.72 + 16i along c."]}, "run_times": {"this_property": ["r²SCAN single point with independent-particle optics (10 atoms, 324 k-points, 162-point k-mesh for the optics, 172 bands, k·p interpolation between the k-points): 1.8 min on 4 vCPUs (AMD EPYC)."]}}